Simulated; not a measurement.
{"formula": "CsBaNpO4", "space_group": "I4mm", "property": "Bader charges", "method": {"name": "r²SCAN+U (U = 1 eV on Np), with Bader's analysis of the density", "program": "our DFT code", "known_error": "In our tests on over 100 crystals, our DFT code's and VASP's mean charges of an element differed by 0.01 e in the median, and by about 0.3 e at most, in perchlorates, where our DFT code's match a calculation with all the electrons."}, "notes": ["Sites are numbered by element in the order of the structure's list, and are given only where an element's atoms differ by 0.05 e or more.", "A Bader charge is not an oxidation state: in a salt it's usually smaller, and in an alloy it also counts how the atoms share the space.", "Our own script averages the atoms' charges, and gives any maximum of the density on a bond between two like atoms of a non-metal or metalloid to those atoms.", "The values leave out spin–orbit coupling.", "The remaining notes are on the crystal's structure and ground state.", "The ground state's moments on neptunium are the spins alone, without the orbital moments that spin–orbit coupling brings. The real moments on neptunium, and their order, may be quite different, or they may vanish.", "With spin–orbit coupling a gap in r²SCAN+U is usually too narrow, so it needn't be nearer the real one than the gap without.", "r²SCAN+U can choose the wrong magnetic order, or give one to a crystal that really has none."], "caution": "The crystal's structure or ground state is in some doubt; see the notes after the results.", "values": {"mean_charges_e": {"Cs": 0.82, "Ba": 1.59, "Np": 2.62, "O": -1.26}, "charges_of_unlike_sites_e": {"O1": -1.2, "O2": -1.2, "O3": -1.31}, "mean_basin_volumes_Å3": {"Cs": 32.6, "Ba": 27.2, "Np": 15.0, "O": 15.7}}, "structure": {"cell": {"a": 4.482, "c": 13.71}, "sites": [["Cs", "2a", 0, 0, 0], ["Ba", "2a", 0, 0, 0.2901], ["Np", "2a", 0, 0, 0.6495], ["O", "2a", 0, 0, 0.5039], ["O", "2a", 0, 0, 0.795], ["O", "4b", 0, 0.5, 0.1659]], "relaxed_in": "r²SCAN+U (U = 1 eV on Np)", "starting_structure": "a calculated one from the Alexandria database"}, "ground_state": {"method": "r²SCAN+U", "program": "our DFT code", "energy_above_hull_meV_per_atom": 24, "magnetic_order": "ferromagnetic", "kind_of_order_is_decided_in_this_method": false}, "notes_on_the_results": {"notes": ["The remaining notes are on the crystal's structure and ground state.", "The magnetic order is undecided, since the lowest states are too close to rank with confidence.", "An order of the f orbitals shifts atoms by up to 0.05 Å, which is averaged out in the structure that is given."]}, "run_times": {"this_property": ["Our DFT code, r²SCAN+U single point with Bader charges (7 atoms, 288 k-points, spin-polarised): 2.9 min on 4 vCPUs (Intel Xeon)."]}}